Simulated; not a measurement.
{"fragment": "cyclo[CH2CH2CH2CHCHCH]", "formula": "C6H9", "face": "Pt(111)", "about": "Part of a network of reactions for the thermal atomic layer deposition of Pt on itself. The slab was cut from the crystal at rev-vdW-DF2's lattice (a = 3.954 Å), and is 6.8 Å thick, with its lowest 50% of atoms held. In rev-vdW-DF2's tests of this slab with Cl, CO and an adatom, a finer k-mesh than the energies' moved an energy of adsorption by up to 0.02 eV (1.5%), a wider cell (where the site was the same) by 0.03 eV (1.7%), and more held layers by 0.04 eV (2.7%), where the percentages are of those energies' mean size.", "method": "Plane-wave PAW DFT. rev-vdW-DF2 made the structures and vibrations, from starts that learned potentials proposed, and r²SCAN+rVV10, optB88-vdW and RPBE are single points on those structures. optB88-vdW is close kin to rev-vdW-DF2, so their agreement shows little, and RPBE has no dispersion, so it binds large fragments too weakly. A star marks what is adsorbed. Each fragment is alone in its cell on a clean face, where a film that grows is crowded and rough. Energies are electronic, with no zero-point energy unless they say so. The slab is Pt76, with its lowest 38 atoms held, in a cell of 1.29 nm² by 25 Å, with a dipole correction. Its k-mesh is 2×2 shifted for structures and 3×3 shifted for energies, which are extrapolated from a Gaussian smearing of 0.2 eV. Each energy had a search for lower electronic states. rev-vdW-DF2's also tested for a magnet, and the other methods have spin only where it found one. Free molecules and solids were relaxed in rev-vdW-DF2 too, in cells and meshes of their own, and each method has one cutoff for them and the slab. Atoms count as bonded within 1.22 times the sum of their covalent radii plus 0.1 Å, and hollows of different stacking aren't told apart. Wavenumbers are with the slab held still, so by the reduced mass the stretch of a bond to one of its atoms is too low, by up to about half where that atom is much the lighter.", "search": "The learned potential PET-MAD relaxed 112 starts, which were made by docking it at random sites. It then tried 96 changes to the lowest. Another learned potential relaxed 144 more starts. DFT relaxed 4 of the proposed structures.", "known_errors": ["Against 9 binding energies of H, O and small molecules on Ru, Rh and Ir, derived from measurements, the mean absolute error was 0.33 eV (29% of the mean size) in rev-vdW-DF2, 0.49 (43%) in r²SCAN+rVV10, 0.33 (29%) in optB88-vdW and 0.29 (25%) in RPBE. In rev-vdW-DF2, all of them were too strong. RPBE's error is mostly that of NH₃ and two alkanes, which it binds too weakly or not at all. In rev-vdW-DF2, 7 differences between them of over 0.2 eV (0.61 on average) were 25% off, and 100% had the right sign. So rev-vdW-DF2 missed our pass mark (0.2 eV and 25%, with differences under 50% off and 85% right in sign). Trends between faces are barely tested. No measured case had a halogen, a precursor or a large ligand, or was on Mo or a compound.", "A random 75 early fragments were searched again, about three times as hard and from another seed. In rev-vdW-DF2 that found a state over 0.1 eV lower (3% of a mean formation energy) in 6 of them, by at most 0.8 eV. The larger ones among them had had about 50 to 65 starts on PET-MAD, where later ones have 112."], "first_starts_that_became_something_else_on_PET-MAD": {"cyclo[CCHCH2CH2CH2CH]* + H*": 6, "[CH]1[CH]2[CH2][CH2][CH2][CH]12*": 3}, "formation_energy_eV": {"reaction": "6 CH4(g) → cyclo[CH2CH2CH2CHCHCH]* + 7.5 H2(g)", "rev-vdW-DF2": 3.81, "r²SCAN+rVV10": 4.17, "optB88-vdW": 3.84, "RPBE": 6.15, "range": "2.34 eV, 52% of their mean size (0.36 eV without RPBE)", "signs": "agree"}, "in_rev-vdW-DF2": {"bonded": "C to 1 Pt (×3)", "bonds_to_the_slab_Å": {"C1–Pt(s)": [2.16], "C3–Pt(s)": [2.12], "C14–Pt(s)": [2.12]}, "own_bonds_Å": {"C1–C3": 1.49, "C3–C5": 1.52, "C5–C8": 1.52, "C8–C11": 1.52, "C1–C14": 1.49, "C11–C14": 1.52}, "bader_charge_e": 0.14, "bader_charges_e": {"C1": -0.06, "C3": -0.04, "C5": 0.04, "C8": 0.04, "C11": 0.04, "C14": -0.04}, "work_function_eV": {"clean": 5.95, "with_it": 5.01}, "d_band_centre_of_the_bonded_atoms_when_clean_eV": -2.18, "largest_move_of_a_slab_atom_Å": 0.17, "wavenumbers_cm-1": "82 102 154 201 225 325 391 442 458 518 562 652 772 807 838 852 878 914 982 1000 1015 1029 1085 1096 1125 1133 1224 1246 1269 1283 1315 1323 1347 1383 1398 1411 2661 2859 2861 2909 2949 2951 2965 2967 2974", "poses_and_their_eV_above_it_on_the_structures_mesh": [["C to 1 Pt (×3)", 0.0], ["C to 1 Pt (×3)", 0.06], ["C to 1 Pt (×3)", 0.22]], "structure_Å": "C1 0.00 0.00 2.09; H2 0.38 0.88 2.65; C3 -1.47 -0.24 2.17; H4 -2.02 0.70 2.35; C5 -1.95 -1.33 3.12; H6 -3.02 -1.53 2.96; H7 -1.87 -0.89 4.14; C8 -1.13 -2.61 3.08; H9 -1.42 -3.28 3.91; H10 -1.37 -3.17 2.14; C11 0.37 -2.33 3.13; H12 0.95 -3.24 2.97; H13 0.63 -1.97 4.14; C14 0.84 -1.24 2.17; H15 1.89 -1.00 2.35; Pt(s) 0.38 0.88 0.15; Pt(s) -1.88 -0.71 0.14; Pt(s) 0.77 -1.86 0.15"}, "run_times": ["a search for a fragment's poses with the learned potential PET-MAD (91 atoms): 1,233 s on 16 vCPUs (Intel Xeon).", "relaxations with a learned potential, and not DFT (91 atoms): 20 s on one shared H100.", "rev-vdW-DF2 relaxation of a slab, 5 runs (76 to 91 atoms): 85 to 269 s each on 16 vCPUs (AMD EPYC, Intel Xeon).", "rev-vdW-DF2 single point on a slab, with a search for lower electronic states, 3 runs (76 to 91 atoms): 26 to 482 s each on 16 vCPUs (AMD EPYC).", "r²SCAN+rVV10 single point on a slab, with a search for lower electronic states, 2 runs (76 to 91 atoms): 201 to 327 s each on 16 vCPUs (AMD EPYC).", "optB88-vdW single point on a slab, with a search for lower electronic states, 2 runs (76 to 91 atoms): 89 to 106 s each on 16 vCPUs (AMD EPYC).", "RPBE single point on a slab, with a search for lower electronic states, 2 runs (76 to 91 atoms): 88 to 139 s each on 16 vCPUs (Intel Xeon).", "rev-vdW-DF2 force constants of an adsorbate by finite differences in the DFT code, 3 runs (91 atoms): 760 to 866 s each on 16 vCPUs (AMD EPYC)."]}